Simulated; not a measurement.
{"fragment": "SiBr2I2", "formula": "SiBr2I2", "face": "tetragonal MoSi₂(110)", "about": "Part of a network of reactions for the thermal atomic layer deposition of MoSi2 on itself. The slab was cut from the crystal at rev-vdW-DF2's lattice (a = 3.215, c = 7.867 Å), and is 6.8 Å thick, with its lowest 50% of atoms held and Mo and Si outermost. In rev-vdW-DF2 its surface energy is 8% above that of the lowest face that was tried, (112), at chemical potentials midway between those of the film's equilibria with its two neighbouring solids. In rev-vdW-DF2's tests of this slab with Cl, CO and an adatom, a finer k-mesh than the energies' moved an energy of adsorption by up to 0.005 eV (0.2%), a wider cell (where the site was the same) by 0.007 eV (0.3%), and more held layers by 0.04 eV (2.1%), where the percentages are of those energies' mean size. The film is taken to be this form of the crystal, though it may grow in another, or be amorphous.", "method": "Plane-wave PAW DFT. rev-vdW-DF2 made the structures and vibrations, from starts that learned potentials proposed, and r²SCAN+rVV10, optB88-vdW and RPBE are single points on those structures. optB88-vdW is close kin to rev-vdW-DF2, so their agreement shows little, and RPBE has no dispersion, so it binds large fragments too weakly. A star marks what is adsorbed. Each fragment is alone in its cell on a clean face, where a film that grows is crowded and rough. Energies are electronic, with no zero-point energy unless they say so. The slab is Mo28Si56, with its lowest 42 atoms held, in a cell of 1.25 nm² by 25 Å, with a dipole correction. Its k-mesh is 2×2 shifted for structures and 3×3 for energies, which are extrapolated from a Gaussian smearing of 0.2 eV. Each energy had a search for lower electronic states. rev-vdW-DF2's also tested for a magnet, and the other methods have spin only where it found one. Free molecules and solids were relaxed in rev-vdW-DF2 too, in cells and meshes of their own, and each method has one cutoff for them and the slab. Atoms count as bonded within 1.22 times the sum of their covalent radii plus 0.1 Å, and hollows of different stacking aren't told apart. Wavenumbers are with the slab held still, so by the reduced mass the stretch of a bond to one of its atoms is too low, by up to about half where that atom is much the lighter.", "search": "The learned potential PET-MAD relaxed 112 starts, which were made by bringing the free molecule down onto the face, and as that could put its centre on the slab, 72 more that were docked. It then tried 96 changes to the lowest. Another learned potential relaxed 144 more starts. DFT relaxed 2 of the proposed structures.", "known_errors": ["Against 9 binding energies of H, O and small molecules on Ru, Rh and Ir, derived from measurements, the mean absolute error was 0.33 eV (29% of the mean size) in rev-vdW-DF2, 0.49 (43%) in r²SCAN+rVV10, 0.33 (29%) in optB88-vdW and 0.29 (25%) in RPBE. In rev-vdW-DF2, all of them were too strong. RPBE's error is mostly that of NH₃ and two alkanes, which it binds too weakly or not at all. In rev-vdW-DF2, 7 differences between them of over 0.2 eV (0.61 on average) were 25% off, and 100% had the right sign. So rev-vdW-DF2 missed our pass mark (0.2 eV and 25%, with differences under 50% off and 85% right in sign). Trends between faces are barely tested. No measured case had a halogen, a precursor or a large ligand, or was on Mo or a compound.", "A random 75 early fragments were searched again, about three times as hard and from another seed. In rev-vdW-DF2 that found a state over 0.1 eV lower (3% of a mean formation energy) in 6 of them, by at most 0.8 eV. The larger ones among them had had about 50 to 65 starts on PET-MAD, where later ones have 112."], "adsorption_energy_eV": {"reaction": "SiBr2I2(g) → SiBr2I2*", "rev-vdW-DF2": -2.98, "r²SCAN+rVV10": -2.84, "optB88-vdW": -3.0, "RPBE": -1.31, "range": "1.69 eV, 67% of their mean size (0.16 eV without RPBE)", "signs": "agree"}, "formation_energy_eV": {"reaction": "2 HBr(g) + SiH4(g) + 2 HI(g) → SiBr2I2* + 4 H2(g)", "rev-vdW-DF2": -5.8, "r²SCAN+rVV10": -5.77, "optB88-vdW": -5.9, "RPBE": -3.78, "range": "2.12 eV, 40% of their mean size (0.13 eV without RPBE)", "signs": "agree"}, "desorption": {"about": "Whole, by detailed balance with an ideal gas, assuming that every collision sticks with no barrier, on 15 sites a nm². It may react sooner. The adsorbate's atoms vibrate harmonically on a rigid slab, with imaginary modes and those under 50 cm⁻¹ raised to that, which understates the entropy of what is loosely bound.", "°C": [200, 300, 400], "rev-vdW-DF2_zero_point_change_on_adsorbing_eV": -0.01, "free_energy_of_adsorption_at_10_Pa_eV": {"rev-vdW-DF2": [-1.62, -1.34, -1.08], "r²SCAN+rVV10": [-1.47, -1.2, -0.93], "optB88-vdW": [-1.63, -1.36, -1.09], "RPBE": [0.05, 0.32, 0.59]}, "log10_rate_constant_per_s": {"rev-vdW-DF2": [-13.6, -8.3, -4.5], "r²SCAN+rVV10": [-12.1, -7.0, -3.5], "optB88-vdW": [-13.8, -8.4, -4.7], "RPBE": [4.1, 6.4, 8.0], "range": [17.9, 14.8, 12.7], "range_without_RPBE": [1.7, 1.4, 1.2]}}, "in_rev-vdW-DF2": {"bonded": "Br to 1 Mo; Si to 1 Si; I to 1 Mo (×2)", "bonds_to_the_slab_Å": {"Br1–Mo(s)": [2.67], "Si2–Si(s)": [2.58], "I4–Mo(s)": [2.82], "I5–Mo(s)": [2.83]}, "own_bonds_Å": {"Br1–Si2": 2.52, "Si2–Br3": 2.31, "Si2–I4": 2.74, "Si2–I5": 2.74}, "bader_charge_e": -0.69, "bader_charges_e": {"Br1": -0.5, "Si2": 1.08, "Br3": -0.6, "I4": -0.33, "I5": -0.33}, "work_function_eV": {"clean": 4.45, "with_it": 5.03}, "d_band_centre_of_the_bonded_atoms_when_clean_eV": -0.11, "largest_move_of_a_slab_atom_Å": 0.26, "wavenumbers_cm-1": "26 27 40 44 45 78 81 97 107 114 123 144 231 235 372", "poses_and_their_eV_above_it_on_the_structures_mesh": [["Br to 1 Mo; Si to 1 Si; I to 1 Mo (×2)", 0.0], ["Br to 1 Mo (×2); Si to 1 Si; I to 1 Mo", 0.18]], "structure_Å": "Br1 0.00 0.00 2.63; Si2 -2.47 0.47 2.83; Br3 -2.35 0.45 5.14; I4 -3.36 3.06 2.76; I5 -4.26 -1.61 2.77; Mo(s) 0.00 0.00 -0.04; Si(s) -2.64 0.50 0.26; Mo(s) -3.47 3.01 -0.06; Mo(s) -4.34 -1.51 -0.05"}, "run_times": ["a search for a fragment's poses with the learned potential PET-MAD (89 atoms): 771 s on 16 vCPUs (Intel Xeon).", "relaxations with a learned potential, and not DFT (89 atoms): 26 s on one shared H100.", "rev-vdW-DF2 relaxation of a slab, 3 runs (84 to 89 atoms): 23 to 56 s each on 16 vCPUs (AMD EPYC).", "rev-vdW-DF2 single point on a slab, with a search for lower electronic states, 3 runs (84 to 89 atoms): 23 to 750 s each on 16 vCPUs (AMD EPYC, Intel Xeon).", "r²SCAN+rVV10 single point on a slab, with a search for lower electronic states, 2 runs (84 to 89 atoms): 89 to 176 s each on 16 vCPUs (AMD EPYC).", "optB88-vdW single point on a slab, with a search for lower electronic states, 2 runs (84 to 89 atoms): 34 to 79 s each on 16 vCPUs (AMD EPYC, Intel Xeon).", "RPBE single point on a slab, with a search for lower electronic states, 2 runs (84 to 89 atoms): 37 to 51 s each on 16 vCPUs (AMD EPYC, Intel Xeon).", "rev-vdW-DF2 force constants of an adsorbate by finite differences in the DFT code (89 atoms): 290 s on 16 vCPUs (AMD EPYC)."]}